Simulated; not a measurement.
{"formula": "SbSBr", "space_group": "Pnma", "property": "relaxed structure and ground state", "method": {"name": "BEEF-vdW", "program": "VASP 6.6.1", "in_general": "The crystal is relaxed with density functional theory in VASP, a plane-wave PAW code, using BEEF-vdW, a nonlocal van der Waals functional that was trained on molecules, solids and surfaces, with spin. DFT starts from a learned potential's guess (PET-MAD or PET-OMat) where that lies near the starting structure, and from the starting structure too where the guess goes far. A few collinear magnetic orders are tried wherever a moment survives, and the relaxation keeps the starting symmetry unless such an order lowers it. All this is at 0 K, for perfectly ordered crystals, without zero-point energy, spin–orbit coupling or a Hubbard U. VASP gives the energies, forces and stresses, and our own optimiser moves the atoms and the cell, with the stress corrected for the finite cutoff."}, "structure": {"cell": {"a": 8.798, "b": 4.038, "c": 10.347}, "sites": [["Sb", "4c", 0.1038, 0.25, 0.1316], ["S", "4c", 0.3417, 0.25, 0.4619], ["Br", "4c", 0.0221, 0.25, 0.6873]], "relaxed_in": "BEEF-vdW", "starting_structure": "a measured one from the Crystallography Open Database", "before_relaxation": {"space_group": "Pnma", "cell": {"a": 8.178, "b": 3.934, "c": 9.7}, "sites": [["Sb", "4c", 0.1231, 0.25, 0.1321], ["S", "4c", 0.337, 0.25, 0.4518], ["Br", "4c", 0.0132, 0.25, 0.6768]]}}, "values": {"volume_Å3_per_atom": 30.63, "density_g_per_cm3": 4.22, "formation_energy_eV_per_atom": -0.47, "band_gap_eV": 1.89, "least_direct_gap_eV": 1.91, "magnetic_order": "none"}, "measured": ["Measured at an unlisted temperature: a = 8.178 Å, b = 3.934 Å and c = 9.700 Å (Inushima, Journal of Physics and Chemistry of Solids 60, 587, 1999; COD 1521208). The relaxed volume is 17.8% larger. In the measured cell, the relaxed fractional coordinates put every atom within 0.16 Å of its measured place. One Sb atom's 3 nearest S in the measured crystal lie at a mean of 2.59 Å, and in the relaxed one the same atoms lie at a mean of 2.65 Å. Either the calculation or the measurement may be at fault, since published coordinates are often much less sure than the cell."], "notes_on_the_results": {"notes": ["Relaxed SbSBr: space group Pnma, 12 atoms in the primitive cell, 30.63 Å³ per atom, 4.22 g/cm³", "Neighbours: Sb has 3 S (1 at 2.50 and 2 at 2.72 Å) and 2 Br at 2.97 Å. S has 3 Sb (1 at 2.50 and 2 at 2.72 Å). Br has 2 Sb at 2.97 Å (86° apart). The shortest Sb–Sb distance is 3.85 Å.", "The strongest bonds, judged by their lengths, form chains, and the shortest contact between those is S–Br at 3.65 Å.", "Formation energy: −0.470 eV per atom, from rhombohedral Sb (space group R-3m), orthorhombic S₈ (space group Fddd) and solid Br₂ (space group Cmce).", "Magnetism: no moments survive from a start with parallel spins.", "Band gap (BEEF-vdW): 1.89 eV, indirect, from a point near k = (0, 0.21, 0) to a point near k = (0.41, 0, 0.42). The least direct gap is 1.91 eV, at a point near k = (0.22, 0, 0.33). Here k is in the reciprocal axes of the conventional cell."]}, "run_times": {"this_calculation": ["VASP, BEEF-vdW single point (12 atoms, 16 k-points, spin-polarised, light settings): 91 s on 16 vCPUs (AMD EPYC).", "The learned potential PET-OMat, finite-difference Hessian to precondition DFT's relaxation, 2 runs (12 atoms): 9 to 10 s each on 4 vCPUs (AMD EPYC).", "VASP, BEEF-vdW relaxation, 2 runs (12 atoms): 3.1 min (16 k-points, 5 steps) and 5.7 min (60 k-points, 4 steps) on 16 vCPUs.", "VASP, BEEF-vdW single point with band energies (12 atoms, 36 k-points, bands at 105 k-points): 5.3 min on 16 vCPUs (AMD EPYC).", "Together these used 4.2 vCPU-hours."]}}